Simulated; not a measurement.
{"formula": "SrLa2H8", "space_group": "Immm", "property": "orbital make-up of the electronic states", "method": {"name": "r²SCAN, with Löwdin's projections of the states", "program": "our DFT code", "known_error": "In our tests on 61 crystals, our DFT code and VASP agreed within 0.05 eV on a centre and 1 point on a share nine times in ten, but another choice of orbitals often changes a share by 10 to 60% of itself, and typically moves a centre by 0.1 eV, or by 0.3 for an early metal's d and 0.7 for a metal's p."}, "notes": ["Our DFT code projects the states on free atoms' orbitals, made orthogonal by Löwdin's method, and our own script averages over energy, so counts and shares are approximate.", "A shell's centre is the mean energy of the middle 80% of its filled states, over all its element's atoms, and its marks are the means around their 10% and 90% points. Its count includes its share of the bonds, so a formally empty shell has one too.", "Energies are from the valence-band top, and states are counted down to −12 eV, or −17 for La 5d. A shell may have gaps between its marks, so its centre is a mean and needn't be a level. Weight in a distant band can pull a mark far out, and the centre too.", "The shares of the highest filled and the lowest empty state are means over any states that are degenerate with them. Those within 0.3 eV can differ, since a flatter band nearby can outweigh that state.", "The rest of the states lies in shells that aren't named, such as most elements' outer s, or in no orbital, as between the atoms. Most metals' empty p shells aren't projected on, so their neighbours' counts and shares take in part of that weight.", "The empty d shell of Sr is projected on for the shares, and not for the counts.", "The d shells of Sr and La are wide enough to take in part of the neighbours' states, so their weight in the filled states can be too high.", "The f shell of La is empty in the free atom, so its count is mixed in from other states, and its weight in the filled states depends much on the projection.", "r²SCAN puts the empty f levels of La too low, so their share of the lowest empty states can be too high.", "The remaining notes are on the crystal's structure and ground state.", "The gap in r²SCAN is typically 20 to 30% too narrow, by our tests."], "values": {"filled_shells": {"La 5d": {"electrons_per_atom": 1.9, "centre_eV": -2.74, "lower_mark_eV": -4.1, "upper_mark_eV": -1.4}, "La 4f": {"electrons_per_atom": 0.2, "centre_eV": -1.66, "lower_mark_eV": -2.9, "upper_mark_eV": -0.6}, "H 1s": {"electrons_per_atom": 1.2, "centre_eV": -2.57, "lower_mark_eV": -4.0, "upper_mark_eV": -1.2}}, "shares_within_0.3_eV_of_the_valence_band_top_percent": {"H 1s": 72, "La 4f": 11, "La 5d": 11, "Sr 4d": 4, "the rest": 2}, "shares_within_0.3_eV_of_the_conduction_band_bottom_percent": {"La 5d": 52, "Sr 4d": 24, "La 4f": 16, "H 1s": 4, "the rest": 4}, "shares_of_the_highest_filled_state_percent": {"H 1s": 79, "La 4f": 15, "La 5d": 4, "the rest": 2}, "shares_of_the_lowest_empty_state_percent": {"La 5d": 44, "Sr 4d": 31, "La 4f": 14, "H 1s": 8, "the rest": 4}}, "structure": {"cell": {"a": 4.021, "b": 5.56, "c": 12.056}, "sites": [["Sr", "2a", 0, 0, 0], ["La", "4i", 0, 0, 0.3219], ["H", "4h", 0, 0.2157, 0.5], ["H", "4j", 0.5, 0, 0.1823], ["H", "8l", 0, 0.273, 0.1568]], "relaxed_in": "r²SCAN", "starting_structure": "a calculated one from the Alexandria database"}, "ground_state": {"method": "r²SCAN", "program": "our DFT code", "energy_above_hull_meV_per_atom": 0, "magnetic_order": "none"}, "run_times": {"this_property": ["Our DFT code, r²SCAN single point with density of states, 2 runs (11 atoms, 7×7×7 k-mesh, 15×15×15 k-mesh for the density of states): 13 to 31 s each on 16 vCPUs.", "Of these, the runs added for the analysis of the shells (methods run: r²SCAN) used 8.3 vCPU-minutes.", "Of these, the runs added for the analysis of the band edges (methods run: r²SCAN) used 3.5 vCPU-minutes.", "A calculation may also rest on runs that weren't added for it."]}}